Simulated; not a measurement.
{"formula": "Sc3SiS2", "space_group": "Immm", "property": "electron–phonon coupling and superconductivity", "method": {"name": "Harmonic phonons and their coupling to the electrons by linear response in r²SCAN, without spin–orbit coupling, and then the isotropic Eliashberg equations, with an assumed μ* of 0.13, the conventional value (arXiv:cond-mat/9604124), which we take at the phonons' root mean square energy", "program": "dft", "known_error": "In our tests on 39 superconductors it gave 0.3 to 5.5 times the measured transition temperature, and typically 1.3 times, on 20 its λ was typically 1.5 times the value inferred from experiment, and a few metals that hardly superconduct, or don't, got transitions of up to 12 K."}, "notes": ["The mesh of phonons stands for a supercell 11 Å wide. The electrons' smearing of 0.4 eV, with which the phonons were calculated, can hide a weak charge-density wave. For the sums over the Fermi surface, the phonons and their coupling were interpolated onto a much denser mesh.", "A transition temperature of zero means that none was found down to 0.1 K."], "caution": "Some of these results are doubtful; see the notes after them.", "structure": {"cell": {"a": 3.742, "b": 5.302, "c": 11.309}, "sites": [["Sc", "2a", 0, 0, 0], ["Sc", "4i", 0, 0, 0.335], ["Si", "2d", 0.5, 0, 0.5], ["S", "4j", 0.5, 0, 0.1672]], "relaxed_in": "r²SCAN", "starting_structure": "a calculated one, made by putting other elements into a structure from the Materials Project or the Crystallography Open Database and relaxing it with the learned potential PET-OMat"}, "values": {"electron_phonon_coupling_lambda": 0.23, "lambda_by_the_element_that_moves": {"Sc": 0.13, "Si": 0.04, "S": 0.07}, "three_lowest_branches_share_of_lambda_percent": 16, "most_strongly_coupled_share_of_the_zone_that_gives_half_of_lambda_percent": 41, "superconducting_temperature_K": 0.0, "superconducting_temperature_at_other_mu_star_K": {"0.10": 0, "0.16": 0}, "superconducting_temperature_anisotropic_K": 0.0, "sommerfeld_coefficient_with_phonon_enhancement_mJ_per_K2_per_mol_of_formula_units": 5.0, "states_of_both_spins_at_fermi_level_per_eV_per_atom": 0.29, "plasma_energy_eV": 4.2, "root_mean_square_fermi_speed_1e6_m_per_s": 0.66, "coupling_weighted_logarithmic_mean_phonon_energy_meV": 27, "coupling_weighted_root_mean_square_phonon_energy_meV": 30, "lambda_times_mean_square_phonon_energy_meV2": 210, "phonon_energy_below_which_half_of_lambda_lies_meV": 27, "highest_phonon_energy_meV": 46}, "ground_state": {"method": "r²SCAN", "program": "dft", "energy_above_hull_meV_per_atom": 10, "magnetic_order": "none"}, "notes_on_the_results": {"notes": ["With an eighth of the points on the mesh for the Fermi surface, λ comes out within 1%. The full mesh's density of states is within 3% of the converged one. The phonons' own mesh wasn't refined. The phonons were calculated directly at none of the wavevectors that would double the primitive cell, so an instability there could be missed."]}, "run_times": {"this_property": ["r²SCAN single point, 2 runs (6 atoms): 3 s (72 k-points) and 8 s (960 k-points) on 4 vCPUs.", "r²SCAN relaxation (6 atoms, 320 k-points, 3 steps): 7 s on 4 vCPUs (AMD EPYC 9R45).", "r²SCAN DFPT electron–phonon coupling with its ground state, Boltzmann resistivity and Eliashberg equations (6 atoms, 243 k-points, 9-point q-mesh, 4,608-point fine k- and q-mesh): 69 min on 16 vCPUs (AMD EPYC).", "Together these used 19 vCPU-hours."]}}